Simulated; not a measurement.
{"formula": "Cs2HfI4Br2", "space_group": "C2/m", "property": "Bader charges", "method": {"name": "r²SCAN+rVV10, with Bader's analysis of the density", "program": "our DFT code", "known_error": "In our tests on over 100 crystals, our DFT code's and VASP's mean charges of an element differed by 0.01 e in the median, and by about 0.3 e at most, in perchlorates, where our DFT code's match a calculation with all the electrons."}, "notes": ["A Bader charge is not an oxidation state: in a salt it's usually smaller, and in an alloy it also counts how the atoms share the space.", "Our own script averages the atoms' charges, and gives any maximum of the density on a bond between two like atoms of a non-metal or metalloid to those atoms.", "The values leave out spin–orbit coupling.", "The remaining notes are on the crystal's structure and ground state.", "The gap of a halide in r²SCAN+rVV10 is typically 25 to 35% too narrow, by our tests.", "With spin–orbit coupling a gap in r²SCAN+rVV10 is usually too narrow, so it needn't be nearer the real one than the gap without."], "values": {"mean_charges_e": {"Cs": 0.84, "Hf": 2.18, "I": -0.63, "Br": -0.67}, "mean_basin_volumes_Å3": {"Cs": 39.2, "Hf": 13.5, "I": 48.2, "Br": 38.7}}, "structure": {"cell": {"a": 13.459, "b": 8.124, "c": 6.648, "beta": 95.02}, "sites": [["Cs", "4i", 0.3393, 0, 0.7217], ["Hf", "2a", 0, 0, 0], ["I", "8j", 0.0947, 0.2491, 0.781], ["Br", "4i", 0.1512, 0, 0.2677]], "relaxed_in": "r²SCAN+rVV10", "starting_structure": "a calculated one from the Alexandria database"}, "ground_state": {"method": "r²SCAN+rVV10", "program": "our DFT code", "energy_above_hull_meV_per_atom": 27, "magnetic_order": "none"}, "run_times": {"this_property": ["Our DFT code, r²SCAN+rVV10 single point with Bader charges (9 atoms, 96 k-points): 29 s on 4 vCPUs (Intel Xeon)."]}}